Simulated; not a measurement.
{"title": "Co-reactant's ligand exchange, on α-cristobalite SiO₂(101) with 4.9 single silanols per nm²: first SiH₂I₂ binds at O–H and loses I as HI; and in this step H₂O replaces the grafted group's I with OH, releasing HI, helped by one H₂O from the gas, which passes the proton on", "sort": "co-reactant's ligand exchange", "process": "Steps of this sort occur in a co-reactant's half-cycle of atomic layer deposition. These molecules and this surface are one of many combinations that were calculated for comparison, and need not be a working process.", "equation": "O–SiH₂I* + H₂O + H₂O → O–SiH₂(OH)* + HI + H₂O", "notation": "A star marks what is bound to the surface. The atoms before a grafted atom count the surface's hydrogens that its ligands have taken, and it may be bonded to more. Energies from the gas include the helping molecule's own adsorption.", "surface": "α-cristobalite SiO₂(101) with 4.9 single silanols per nm², carrying the product of O–H* + SiH₂I₂ → O–SiH₂I* + HI. Its Si atom is bonded to one O of the face's own", "molecules": ["SiH₂I₂, diiodosilane", "H₂O, water", "HI, hydrogen iodide"], "series": [{"series": "on α-cristobalite SiO₂(101) with 4.9 single silanols per nm²: first SiH₂L₂ binds at O–H and loses L as HL; and in this step H₂O replaces the grafted group's L with OH, releasing HL, helped by one H₂O from the gas, which passes the proton on", "what_changes": "the ligand L", "here": "I"}, {"series": "on α-cristobalite SiO₂(101) with 4.9 single silanols per nm²: first a precursor of Si binds at O–H and loses I as HI; and in this step H₂O replaces the grafted group's I with OH, releasing HI, helped by one H₂O from the gas, which passes the proton on", "what_changes": "the rest of the precursor", "here": "SiH₂I₂"}, {"series": "on α-cristobalite SiO₂(101) with 4.9 single silanols per nm²: first SiH₂I₂ binds at O–H and loses I as HI; and in this step H₂O replaces the grafted group's I with OH, releasing HI, with or without a helper, whose own adsorption counts in energies from the gas", "what_changes": "the helping molecule", "here": "one H₂O from the gas, which passes the proton on"}], "method": {"slab": "The slab was cut from the bulk crystal, with two sheets of tetrahedra. Its lowest layers are held at the bulk's places, and their cut bonds are capped with H. Its top was annealed with the learned potential PET-MAD-S 1.6, and r²SCAN+rVV10 then chose among several forms. The cell has r²SCAN+rVV10's own lattice constants. For this record DFT relaxed all but the 40 held atoms of the slab's 115 (Si₃₃H₁₇O₆₄I), in a periodic cell of 12.86 by 12.86 Å at 99° (1.63 nm²) that is 27.5 Å high.", "dft": "Plane-wave PAW DFT in our DFT code, with a cutoff of 540 eV (around which the plane waves fade out), the Γ point alone, Gaussian smearing of 0.01 eV and a dipole correction. Each gas is one molecule in a box, at the same cutoff. Structures were converged on r²SCAN+rVV10's own forces, to 0.03 eV/Å unless a doubt says otherwise, by our optimiser, in which a learned potential only chooses the next point. Each energy is then a single point with a search for lower electronic states, magnetic ones included. The values in HSE06-D3(BJ), rev-vdW-DF2, RPBE and ωB97M-V are such single points on r²SCAN+rVV10's structures, and not those methods' own minima or saddles. RPBE has no dispersion term, so can put a state that dispersion binds, as it does a large adsorbed molecule, far too high.", "search": "Paths were searched with the potential PET-MAD (PET-MAD-S 1.6, learned from r²SCAN without spin), with D3(BJ) added. From 1 choice of reacting atoms it relaxed 335 poses with the bonds half made, tried to climb from 57 of them to saddles, and drove the bonds from 20 other starts, and found 21 paths, repeats included. A second learned potential made 184 further searches for saddles and relaxed 200 poses of the adsorbed gas. The path that is given began as the second potential's proposal. 9 of the lowest paths were then tried in DFT. The record gives one that runs downhill from the gas if there is one, and otherwise the lowest, preferring those without side reactions. Each saddle has a negative curvature in DFT, and was followed down on both sides. A lower path, or another reaction altogether, may exist. Any barrier between the gas and the path's start wasn't searched for in DFT.", "clusters": "A value “on a cluster” is the slab's in ωB97M-V, plus the named method's less ωB97M-V's on H7IO3Si, which is cut from each structure around the reacting atoms, with H on its 1 cut bonds. A gas is its own cluster. Those runs are our DFT code's, all-electron and scalar-relativistic, with the functionals in x2c-TZVPPall with added diffuse functions, and with no counterpoise correction. CCSD(T) is on restricted Hartree–Fock orbitals, with a frozen core and frozen natural orbitals, in x2c-TZVPPall, and MP2 adds the step to x2c-QZVPPall with diffuse functions, without extrapolating. Whatever the cluster leaves out, such as most of a molecule's binding by dispersion, stays the hybrid's. As a test of the cut, the change from r²SCAN+rVV10 to ωB97M-V in the barrier differs by 0.15 eV between cluster and slab, or 21% of that value.", "zero_point_terms": "They are harmonic, from the vibrations of 11 atoms at and around the reacting bonds, with all the others held. Each is for r²SCAN+rVV10's own states, and needn't suit a method whose value is between others. ", "warnings": "The optimiser's points go through the program's interface for dynamics, which can warn of a trajectory's energy whenever the search jumps to an unrelated structure. A real change of electronic state at a given structure shows against its single point, and is then listed as a doubt."}, "known_errors": ["This sort of step missed our check against measurements. Against 4 measured apparent activation energies, of silanes with silica's OH and of water with Al–CH₃, with zero-point terms added, r²SCAN+rVV10 was off by 0.27 eV on average (31% of their mean size), and too low in 2. On the same structures the error was 0.26 eV (30%) in HSE06-D3(BJ), 0.28 eV (33%) in rev-vdW-DF2, 0.48 eV (56%) in RPBE. Of 5 differences over 0.3 eV between those cases, r²SCAN+rVV10 had the right sign in 3, and was off by 0.45 eV (55%) on average. One reference was measured in supercritical CO₂, and one is our slope through two measured rates. No barrier of a metal precursor, or on a nitride, was checked. As a rough test of energies, one molecule's ligand exchanges in r²SCAN+rVV10 released this share of a whole cycle's measured heat, which includes the film's condensation: 72% for Al₂O₃.", "In 97 random steps of this kind, searched with one potential, a second search with twice the tries found a path more than 0.1 eV lower, or one with no barrier, in 16, where barriers averaged 0.9 eV. Three slower ones hadn't ended, and neither search can find a mechanism that wasn't among its routes.", "On our structures, mostly of non-metals, VASP's single points repeated 133 of r²SCAN+rVV10's barriers to 0.008 eV on average (1% of their mean size), and 159 reaction energies to 0.012 eV (1%). A finer k-mesh moved such values by under 0.01 eV on average (under 1%), and by 0.17 eV at most.", "Energies are electronic ones, extrapolated to no smearing, with no zero-point, thermal or entropy terms and no spin–orbit coupling. They hold for this slab and coverage, and the slab's size wasn't varied for this case."], "doubts": ["Some of these results are doubtful; see the notes after them."], "reacting_bonds": {"site_and_mechanism": "at the grafted Si, with H₂O passing the proton on", "bonds_to_form": ["H117–O119", "H120–I115", "Si112–O116"], "bonds_to_break": ["O119–H120", "O116–H117", "Si112–I115"]}, "outcome": "Two saddles were found on the path. The path's largest rise is from intermediate 1 to the products apart.", "values": [{"quantity": "barrier", "definition": "The energy of saddle 2 less that of intermediate 1. It's the path's largest rise from a minimum to a later saddle. In CCSD(T) on a cluster, rev-vdW-DF2, RPBE and ωB97M-V, another of the path's saddles or minima gives a larger value, which is the one given.", "eV": {"r²SCAN+rVV10": 0.69, "CCSD(T) on a cluster": 0.78, "HSE06-D3(BJ)": 0.75, "rev-vdW-DF2": 0.68, "RPBE": 0.9, "ωB97M-V": 0.69}, "agreement": "The slab's 4 methods with dispersion span 0.07 eV, or 10% of r²SCAN+rVV10's value.", "zero_point_term_to_add_eV": {"r²SCAN+rVV10": -0.11}}, {"quantity": "saddle's energy from the gas", "definition": "The energy of saddle 1 less that of the reactants apart. It's negative where the saddle lies below the gas's level.", "eV": {"r²SCAN+rVV10": -0.68, "CCSD(T) on a cluster": -0.41, "HSE06-D3(BJ)": -0.62, "rev-vdW-DF2": -0.56, "RPBE": 0.24, "ωB97M-V": -0.51}, "agreement": "The slab's 4 methods with dispersion agree on the sign, and span 0.17 eV, or 25% of r²SCAN+rVV10's value. RPBE, without dispersion, has the opposite sign to r²SCAN+rVV10.", "zero_point_term_to_add_eV": {"r²SCAN+rVV10": 0.27}}, {"quantity": "reverse barrier, out of an earlier well", "definition": "The energy of saddle 1 less that of intermediate 1. It's the largest such rise on the way back from the path's end. In RPBE, another of the path's saddles or minima gives a larger value, which is the one given. Intermediate 1 comes before the step's own change is complete, and from the path's end back to it the largest rise is only 0.27 eV in r²SCAN+rVV10.", "eV": {"r²SCAN+rVV10": 0.88, "CCSD(T) on a cluster": 0.82, "HSE06-D3(BJ)": 0.84, "rev-vdW-DF2": 0.81, "RPBE": 0.73, "ωB97M-V": 0.8}, "agreement": "The slab's 4 methods with dispersion span 0.08 eV, or 9% of r²SCAN+rVV10's value.", "zero_point_term_to_add_eV": {"r²SCAN+rVV10": 0.07}}, {"quantity": "largest rise", "definition": "Each method's own largest rise from one state to a later one, between the reactants and the products, among the states that it calculated. In r²SCAN+rVV10 it's from intermediate 1 to the products apart.", "eV": {"r²SCAN+rVV10": 1.51, "CCSD(T) on a cluster": 1.11, "HSE06-D3(BJ)": 1.54, "rev-vdW-DF2": 1.3, "RPBE": 0.9, "ωB97M-V": 1.24}, "agreement": "The slab's 4 methods with dispersion span 0.30 eV, or 20% of r²SCAN+rVV10's value.", "zero_point_term_to_add_eV": {"r²SCAN+rVV10": -0.27}}, {"quantity": "adsorption energy", "definition": "The energy of the adsorbed complex less that of the reactants apart. It's negative where the gas binds, before it reacts. Only places near the reacting sites were searched.", "eV": {"r²SCAN+rVV10": -1.32, "CCSD(T) on a cluster": -1.19, "HSE06-D3(BJ)": -1.27, "rev-vdW-DF2": -1.24, "RPBE": -0.66, "ωB97M-V": -1.2}, "agreement": "The slab's 4 methods with dispersion agree on the sign, and span 0.12 eV, or 9% of r²SCAN+rVV10's value. RPBE, without dispersion, has the same sign as r²SCAN+rVV10.", "zero_point_term_to_add_eV": {"r²SCAN+rVV10": 0.22}}, {"quantity": "reaction energy", "definition": "The energy of the products apart less that of the reactants apart. It's negative where the step releases energy. The surface after was relaxed from this path's end, and may not be in its lowest form.", "eV": {"r²SCAN+rVV10": -0.05, "CCSD(T) on a cluster": -0.11, "HSE06-D3(BJ)": 0.08, "rev-vdW-DF2": -0.07, "RPBE": -0.09, "ωB97M-V": -0.08}, "agreement": "The slab's 4 methods with dispersion disagree on the sign, and span 0.16 eV. RPBE, without dispersion, has the same sign as r²SCAN+rVV10.", "zero_point_term_to_add_eV": {"r²SCAN+rVV10": -0.07}}, {"quantity": "reaction energy to the lowest product found", "definition": "The same equation's energy, to the lowest product of a separate search over sites and conformers, which a learned potential proposed and DFT relaxed. No path to that product was calculated. This case's series take this value. Its route or site, before it relaxed: at the grafted Si, with H₂O passing the proton on. In it Si112 is bonded to H114, H113, O105 and O116; O116 is bonded to H118 and Si112.", "eV": {"r²SCAN+rVV10": -0.46, "HSE06-D3(BJ)": -0.31, "rev-vdW-DF2": -0.44, "RPBE": -0.34, "ωB97M-V": -0.45}, "agreement": "The slab's 4 methods with dispersion agree on the sign, and span 0.15 eV, or 33% of r²SCAN+rVV10's value. RPBE, without dispersion, has the same sign as r²SCAN+rVV10."}, {"quantity": "reaction energy before anything leaves", "definition": "The energy of the path's end less that of the reactants apart.", "eV": {"r²SCAN+rVV10": -1.14, "CCSD(T) on a cluster": -1.12, "HSE06-D3(BJ)": -1.05, "rev-vdW-DF2": -1.1, "RPBE": -0.49, "ωB97M-V": -1.09}, "agreement": "The slab's 4 methods with dispersion agree on the sign, and span 0.09 eV, or 8% of r²SCAN+rVV10's value. RPBE, without dispersion, has the same sign as r²SCAN+rVV10.", "zero_point_term_to_add_eV": {"r²SCAN+rVV10": 0.09}}, {"quantity": "desorption energy of what leaves", "definition": "The energy of the products apart less that of the path's end. It includes the surface's relaxation afterwards, and no barrier to it was searched for.", "eV": {"r²SCAN+rVV10": 1.09, "CCSD(T) on a cluster": 1.01, "HSE06-D3(BJ)": 1.13, "rev-vdW-DF2": 1.03, "RPBE": 0.39, "ωB97M-V": 1.01}, "agreement": "The slab's 4 methods with dispersion agree on the sign, and span 0.12 eV, or 11% of r²SCAN+rVV10's value. RPBE, without dispersion, has the same sign as r²SCAN+rVV10.", "zero_point_term_to_add_eV": {"r²SCAN+rVV10": -0.16}}], "rate_constants": {"about": "log₁₀ of rates in s⁻¹ over one saddle at one site, by harmonic transition-state theory. Each takes its method's energies, and r²SCAN+rVV10's quantum vibrations of the atoms that the zero-point terms cover, with those under 50 cm⁻¹ raised to that. The spread is that of the methods with dispersion. It isn't the whole error, since tunnelling, other paths, anharmonic motion and the other atoms' entropy are left out. None is given where a barrier is too low for the theory, or from a molecule that the method binds by under 3kT. They haven't been checked against measurements, and aren't rates of growth or etching.", "tables": [{"of": "From intermediate 1 over saddle 2. In CCSD(T) on a cluster, rev-vdW-DF2, RPBE and ωB97M-V another saddle or minimum gives a larger rise, so there the step is probably slower. The products lie above this saddle, so the whole step can be far slower. ", "rates": [{"log10_per_second": {"RPBE": null}, "spread_in_decades": 3.4}, {"celsius": 200, "log10_per_second": {"r²SCAN+rVV10": 7.2, "CCSD(T) on a cluster": 9.2, "HSE06-D3(BJ)": 6.5, "rev-vdW-DF2": 8.3, "RPBE": null, "ωB97M-V": 8.4}, "spread_in_decades": 2.7}, {"celsius": 300, "log10_per_second": {"r²SCAN+rVV10": 8.4, "CCSD(T) on a cluster": 10.1, "rev-vdW-DF2": 9.3, "RPBE": null, "ωB97M-V": 9.4}, "spread_in_decades": 2.2}, {"celsius": 400, "log10_per_second": {"r²SCAN+rVV10": 9.3, "CCSD(T) on a cluster": 10.7, "HSE06-D3(BJ)": 8.8, "rev-vdW-DF2": 10.1, "RPBE": null, "ωB97M-V": 10.1}, "spread_in_decades": 1.9}]}, {"of": "Backwards from intermediate 1 over saddle 1. In RPBE another saddle or minimum gives a larger rise, so there the step is probably slower.", "rates": [{"log10_per_second": {"RPBE": null}, "spread_in_decades": 1.1}, {"celsius": 200, "log10_per_second": {"r²SCAN+rVV10": 2.4, "CCSD(T) on a cluster": 3.1, "HSE06-D3(BJ)": 2.9, "rev-vdW-DF2": 3.2, "RPBE": null, "ωB97M-V": 3.3}, "spread_in_decades": 0.9}, {"celsius": 300, "log10_per_second": {"r²SCAN+rVV10": 4.3, "CCSD(T) on a cluster": 4.8, "HSE06-D3(BJ)": 4.6, "rev-vdW-DF2": 4.8, "RPBE": null, "ωB97M-V": 4.9}}, {"celsius": 400, "log10_per_second": {"r²SCAN+rVV10": 5.5, "CCSD(T) on a cluster": 6.0, "HSE06-D3(BJ)": 5.8, "rev-vdW-DF2": 6.0, "RPBE": null, "ωB97M-V": 6.1}}]}]}, "notes": ["Where two minima follow each other on the path, the saddle between them wasn't located. They can differ in conformation or in bonding."], "states": {"about": "All of these are r²SCAN+rVV10's, unless a key names another method. An atom's number is its place in the cell, and a bonded neighbour is any atom within about 1.3 times the sum of the covalent radii, which at a saddle can be a mere contact. Energies count from the surface before the step, with any arriving gas far away. An imaginary wavenumber is from DFT's curvature along a direction that the optimiser's model gave, so its size is a lower limit. Stiff vibrations are the harmonic ones above 1300 cm⁻¹, of the atoms around the reacting bonds alone. A slab's gap and edges are those of the whole thin slab at its k-points, surface states and underside included, so they aren't the material's own. Where a molecule has no bound empty level, its LUMO is a state of its box. The dipole is the whole cell's, and is positive where its positive end is on top.", "in_order": [{"state": "the surface before the step", "is": "a minimum", "lengths_Å": {"Si112–I115": 2.47}, "stiff_vibrations_per_cm": [2265, 2279], "bonded_neighbours_Å": {"Si112": "H113 1.47, H114 1.47, O105 1.61, I115 2.47", "I115": "Si112 2.47"}, "bader_charges_e": {"Si112": 2.86, "I115": -0.63}, "gap_eV": {"r²SCAN+rVV10": 5.67, "HSE06-D3(BJ)": 6.3}, "band_edges_from_the_vacuum_eV": {"r²SCAN+rVV10": {"highest_filled": -7.12, "lowest_empty": -1.45}, "HSE06-D3(BJ)": {"highest_filled": -7.58, "lowest_empty": -1.28}}, "dipole_e_Å": 0.02}, {"state": "the first arriving gas", "is": "a molecule of H₂O", "lengths_Å": {"O116–H117": 0.96}, "stiff_vibrations_per_cm": [1642, 3811, 3913], "bonded_neighbours_Å": {"O116": "H117 0.96, H118 0.96", "H117": "O116 0.96"}, "bader_charges_e": {"O116": -1.13, "H117": 0.57}, "homo_lumo_gap_eV": {"r²SCAN+rVV10": 7.22, "HSE06-D3(BJ)": 7.97}}, {"state": "the second arriving gas", "is": "a molecule of H₂O", "lengths_Å": {"O119–H120": 0.96}, "stiff_vibrations_per_cm": [1642, 3811, 3913], "bonded_neighbours_Å": {"O119": "H120 0.96, H121 0.96", "H120": "O119 0.96"}, "bader_charges_e": {"O119": -1.13, "H120": 0.57}, "homo_lumo_gap_eV": {"r²SCAN+rVV10": 7.22, "HSE06-D3(BJ)": 7.97}}, {"state": "the adsorbed complex", "is": "a minimum off the path, the lowest that was found with the gas whole, which may lie at another site", "energy_eV": -1.32, "lengths_Å": {"H117–O119": 2.9, "O119–H120": 1.0, "O116–H117": 0.97, "O119–H103": 1.66, "O119–H111": 1.84}, "stiff_vibrations_per_cm": [1647, 1676, 2266, 2286, 3085, 3605, 3768, 3855], "bonded_neighbours_Å": {"H103": "O99 0.99", "H111": "O108 0.97", "O116": "H118 0.97, H117 0.97", "H117": "O116 0.97", "O119": "H121 0.96, H120 1.00", "H120": "O119 1.00"}, "bader_charges_e": {"H103": 0.66, "H111": 0.65, "O116": -1.21, "H117": 0.62, "O119": -1.23, "H120": 0.65, "sum over the atoms from the gas": 0.04}, "gap_eV": {"r²SCAN+rVV10": 5.73, "HSE06-D3(BJ)": 6.34}, "dipole_e_Å": 0.19}, {"state": "the path's start", "is": "a minimum", "energy_eV": -1.08, "lengths_Å": {"H117–O119": 4.78, "H120–I115": 3.65, "Si112–O116": 5.64, "O119–H120": 0.97, "O116–H117": 0.96, "Si112–I115": 2.47}}, {"state": "saddle 1", "is": "a saddle", "energy_eV": -0.68, "lengths_Å": {"H117–O119": 2.89, "H120–I115": 3.75, "Si112–O116": 2.0, "O119–H120": 0.98, "O116–H117": 1.0, "Si112–I115": 2.69}, "angles_deg": {"H120–O119–H117": 108, "O116–H117–O119": 117, "O119–H120–I115": 110, "Si112–I115–H120": 92, "H117–O116–Si112": 100, "I115–Si112–O116": 82}, "imaginary_wavenumber_per_cm": 37, "stiff_vibrations_per_cm": [1656, 1682, 2260, 2293, 3127, 3487, 3679, 3739], "bonded_neighbours_Å": {"Si112": "H114 1.47, H113 1.47, O105 1.66, O116 2.00, I115 2.69", "I115": "Si112 2.69", "O116": "H118 0.97, H117 1.00, Si112 2.00", "H117": "O116 1.00", "O119": "H121 0.97, H120 0.98", "H120": "O119 0.98"}, "bader_charges_e": {"Si112": 2.88, "I115": -0.6, "O116": -1.3, "H117": 0.66, "O119": -1.23, "H120": 0.63}, "gap_eV": {"r²SCAN+rVV10": 4.98, "HSE06-D3(BJ)": 5.58}, "dipole_e_Å": 0.01}, {"state": "intermediate 1", "is": "a minimum", "energy_eV": -1.56, "lengths_Å": {"H117–O119": 2.74, "H120–I115": 4.39, "Si112–O116": 1.71, "O119–H120": 0.98, "O116–H117": 1.07, "Si112–I115": 3.85}, "stiff_vibrations_per_cm": [1519, 1690, 2026, 2308, 2326, 2613, 3408, 3710], "bonded_neighbours_Å": {"Si112": "H114 1.47, H113 1.47, O105 1.61, O116 1.71", "I115": "none", "O116": "H118 1.03, H117 1.07, Si112 1.71", "H117": "O116 1.07", "O119": "H121 0.97, H120 0.98", "H120": "O119 0.98"}, "bader_charges_e": {"Si112": 3.08, "I115": -0.69, "O116": -1.42, "H117": 0.68, "O119": -1.23, "H120": 0.64}, "gap_eV": {"r²SCAN+rVV10": 4.27, "HSE06-D3(BJ)": 4.84}, "dipole_e_Å": -0.19}, {"state": "intermediate 2", "is": "a minimum", "energy_eV": -1.13, "lengths_Å": {"H117–O119": 1.59, "H120–I115": 2.59, "Si112–O116": 1.73, "O119–H120": 0.98, "O116–H117": 1.02, "Si112–I115": 4.47}}, {"state": "saddle 2", "is": "a saddle", "energy_eV": -0.87, "lengths_Å": {"H117–O119": 0.99, "H120–I115": 1.68, "Si112–O116": 1.66, "O119–H120": 1.69, "O116–H117": 1.71, "Si112–I115": 4.94}, "angles_deg": {"H120–O119–H117": 91, "O116–H117–O119": 161, "O119–H120–I115": 163, "Si112–I115–H120": 59, "H117–O116–Si112": 124, "I115–Si112–O116": 33}, "imaginary_wavenumber_per_cm": 87, "stiff_vibrations_per_cm": [1625, 1709, 2251, 2330, 3294, 3748, 3833], "bonded_neighbours_Å": {"Si112": "H113 1.46, H114 1.48, O105 1.62, O116 1.66", "I115": "H120 1.68", "O116": "H118 0.97, Si112 1.66", "H117": "O119 0.99", "O119": "H121 0.96, H117 0.99", "H120": "I115 1.68"}, "bader_charges_e": {"Si112": 3.1, "I115": -0.15, "O116": -1.44, "H117": 0.65, "O119": -1.18, "H120": 0.11}, "gap_eV": {"r²SCAN+rVV10": 5.6, "HSE06-D3(BJ)": 6.18}, "dipole_e_Å": 0.23}, {"state": "the path's end", "is": "a minimum", "energy_eV": -1.14, "lengths_Å": {"H117–O119": 0.98, "H120–I115": 1.62, "Si112–O116": 1.66, "O119–H120": 3.69, "O116–H117": 1.76, "Si112–I115": 4.94}, "stiff_vibrations_per_cm": [1652, 2248, 2282, 2287, 3407, 3691, 3841], "bonded_neighbours_Å": {"Si112": "H113 1.47, H114 1.48, O105 1.63, O116 1.66", "I115": "H120 1.62", "O116": "H118 0.97, Si112 1.66", "H117": "O119 0.98", "O119": "H121 0.96, H117 0.98", "H120": "I115 1.62"}, "bader_charges_e": {"Si112": 3.09, "I115": 0.11, "O116": -1.45, "H117": 0.64, "O119": -1.21, "H120": -0.07}, "gap_eV": {"r²SCAN+rVV10": 5.63, "HSE06-D3(BJ)": 6.25}, "dipole_e_Å": 0.41}, {"state": "the surface after the step", "is": "a minimum", "lengths_Å": {"Si112–O116": 1.63}, "stiff_vibrations_per_cm": [2239, 2277, 3864], "bonded_neighbours_Å": {"Si112": "H113 1.47, H114 1.48, O116 1.63, O105 1.65", "O116": "H118 0.96, Si112 1.63"}, "bader_charges_e": {"Si112": 3.1, "O116": -1.43}, "gap_eV": {"r²SCAN+rVV10": 6.32, "HSE06-D3(BJ)": 7.24}, "band_edges_from_the_vacuum_eV": {"r²SCAN+rVV10": {"highest_filled": -7.97, "lowest_empty": -1.66}, "HSE06-D3(BJ)": {"highest_filled": -8.7, "lowest_empty": -1.47}}, "dipole_e_Å": -0.15}, {"state": "the first leaving gas", "is": "a molecule of HI", "lengths_Å": {"H120–I115": 1.61}, "stiff_vibrations_per_cm": [2319], "bonded_neighbours_Å": {"I115": "H120 1.61", "H120": "I115 1.61"}, "bader_charges_e": {"I115": 0.06, "H120": -0.06}, "homo_lumo_gap_eV": {"r²SCAN+rVV10": 5.62, "HSE06-D3(BJ)": 6.2}}, {"state": "the second leaving gas", "is": "a molecule of H₂O", "lengths_Å": {"H117–O119": 0.96}, "stiff_vibrations_per_cm": [1642, 3809, 3912], "bonded_neighbours_Å": {"H117": "O119 0.96", "O119": "H121 0.96, H117 0.96"}, "bader_charges_e": {"H117": 0.57, "O119": -1.13}, "homo_lumo_gap_eV": {"r²SCAN+rVV10": 7.22, "HSE06-D3(BJ)": 7.97}}]}, "structures": {"about": "Positions in Å of the reacting groups and the atoms that hold them, with the vacuum along +z. The slab is periodic in its plane, so two bonded atoms may be printed a cell apart. The minima and saddles are r²SCAN+rVV10's.", "the path's start": "O105 4.97 11.52 14.20; Si112 4.34 11.11 15.63; H113 3.27 10.11 15.52; H114 5.43 10.69 16.52; I115 3.37 13.13 16.69; O116 -0.10 7.64 15.48; H117 0.56 8.01 14.89; H118 -0.57 8.39 15.84; O119 -0.29 12.70 15.20; H120 0.17 13.54 14.99; H121 -1.19 12.87 14.91", "saddle 1": "O105 5.13 11.63 14.30; Si112 4.04 11.00 15.38; H113 3.44 10.01 14.46; H114 4.79 10.44 16.50; I115 3.67 13.49 16.33; O116 2.26 10.71 16.24; H117 1.67 10.69 15.43; H118 1.96 11.45 16.79; O119 -0.29 12.81 15.16; H120 0.20 13.63 14.94; H121 -1.20 13.03 14.94", "saddle 2": "O105 4.92 11.58 14.19; Si112 4.41 10.64 15.42; H113 3.37 9.69 15.05; H114 5.61 10.03 16.02; I115 3.52 15.25 16.95; O116 3.68 11.61 16.55; H117 2.09 12.20 16.41; H118 4.19 12.37 16.86; O119 1.32 12.82 16.34; H120 2.28 14.12 16.83; H121 0.68 12.55 17.00", "the path's end": "O105 4.97 11.63 14.19; Si112 5.61 11.77 15.68; H113 5.24 10.57 16.45; H114 7.07 12.01 15.61; I115 4.75 16.63 15.89; O116 4.87 13.03 16.47; H117 3.19 13.06 15.97; H118 5.21 13.93 16.31; O119 2.27 12.99 15.62; H120 3.49 16.25 16.83; H121 1.72 12.73 16.37"}, "notes_on_the_results": {"doubts": ["Intermediate 2 lies 0.43 eV above intermediate 1. No path up to it was converged, so a higher saddle may lie there.", "The barrier counts from intermediate 1, in which a bond has already changed, and which lies 0.24 eV below the whole adsorbed gas."]}, "run_times": ["search for the lowest product with the learned potential PET-MAD and D3(BJ), 2 runs (117 to 121 atoms): 386 to 693 s each on 16 vCPUs (AMD EPYC, Intel Xeon).", "first guesses at the step's saddles with the learned potential PET-MAD and D3(BJ), 2 runs (117 to 121 atoms): 345 to 430 s each on 16 vCPUs (AMD EPYC).", "relaxations with a learned potential, and not DFT, 3 runs (115 to 121 atoms): 37 to 52 s each on one shared H100.", "checks of the proposed structures with the learned potential PET-MAD and D3(BJ), 3 runs (117 to 121 atoms): 32 to 326 s each on 8 vCPUs (AMD EPYC, Intel Xeon).", "r²SCAN+rVV10 relaxation in our DFT code, with the learned potential PET-MAD choosing the steps, 17 runs (112 to 121 atoms): 25 to 352 s each on 16 vCPUs (AMD EPYC, Intel Xeon).", "r²SCAN+rVV10 single point in our DFT code, with a search for lower electronic states, 23 runs (112 to 121 atoms): 40 to 149 s each on 16 vCPUs (AMD EPYC, Intel Xeon, Intel Xeon 6975P-C).", "r²SCAN+rVV10 relaxation of a molecule in our DFT code, with the learned potential PET-MAD choosing the steps, 4 runs (2 to 5 atoms): 12 to 118 s each on 8 vCPUs (AMD EPYC, Intel Xeon).", "r²SCAN+rVV10 single point of a molecule in our DFT code, with a search for lower electronic states, 4 runs (2 to 5 atoms): 15 to 124 s each on 8 vCPUs (AMD EPYC, Intel Xeon).", "search for the step's paths with the learned potential PET-MAD and D3(BJ) (121 atoms): 12,037 s on 16 vCPUs (AMD EPYC).", "searches for saddles and their ends with a learned potential, and not DFT, 3 runs (121 atoms): 45 to 357 s each on one shared H100.", "turning groups about their bonds, with no energies: 2 s on 4 vCPUs (AMD EPYC).", "r²SCAN+rVV10 search for saddles and their ends in our DFT code, with the learned potential PET-MAD choosing the steps (121 atoms): 2,545 s on 16 vCPUs (AMD EPYC).", "rev-vdW-DF2 single point in our DFT code, with a search for lower electronic states, 2 runs (115 to 116 atoms): 32 to 157 s each on 16 vCPUs (AMD EPYC, Intel Xeon).", "RPBE single point in our DFT code, with a search for lower electronic states, 2 runs (115 to 116 atoms): 30 to 32 s each on 16 vCPUs (AMD EPYC).", "HSE06-D3(BJ) single point in our DFT code, with a search for lower electronic states, 2 runs (115 to 116 atoms): 15 to 25 s each on one H100.", "ωB97M-V single point in our DFT code, with a search for lower electronic states, 2 runs (115 to 116 atoms): 27 to 33 s each on one H100.", "rev-vdW-DF2 single point of a molecule in our DFT code, with a search for lower electronic states, 3 runs (2 to 3 atoms): 11 to 42 s each on 8 vCPUs (AMD EPYC, Intel Xeon).", "RPBE single point of a molecule in our DFT code, with a search for lower electronic states, 3 runs (2 to 3 atoms): 6 to 23 s each on 8 vCPUs (AMD EPYC, Intel Xeon).", "HSE06-D3(BJ) single point of a molecule in our DFT code, with a search for lower electronic states, 3 runs (2 to 3 atoms): 12 to 46 s each on 8 vCPUs (AMD EPYC, Intel Xeon).", "ωB97M-V single point of a molecule in our DFT code, with a search for lower electronic states, 3 runs (2 to 3 atoms): 34 to 53 s each on 8 vCPUs (AMD EPYC).", "rev-vdW-DF2 single points on 6 structures in our DFT code, with a search for lower electronic states (121 atoms): 423 s on 16 vCPUs (Intel Xeon).", "RPBE single points on 6 structures in our DFT code, with a search for lower electronic states (121 atoms): 416 s on 16 vCPUs (Intel Xeon).", "HSE06-D3(BJ) single points on 6 structures in our DFT code, with a search for lower electronic states (121 atoms): 124 s on one H100.", "ωB97M-V single points on 6 structures in our DFT code, with a search for lower electronic states (121 atoms): 237 s on one H100.", "r²SCAN+rVV10 force constants by finite differences in our DFT code, 7 runs (115 to 121 atoms): 291 to 2,126 s each on 16 vCPUs (AMD EPYC, Intel Xeon).", "r²SCAN+rVV10 force constants by finite differences in our DFT code, 3 runs (2 to 3 atoms): 32 to 134 s each on 8 vCPUs (AMD EPYC, Intel Xeon).", "single points of a molecule or a capped cluster in HSE06-D3(BJ), ωB97M-V, r²SCAN+rVV10, in a triple-zeta basis, in our DFT code, 10 runs (2 to 12 atoms): 2 to 9 s each on 8 vCPUs (AMD EPYC, AMD EPYC 9755).", "CCSD(T) of a molecule or a capped cluster in a triple-zeta basis, with MP2 in a quadruple-zeta one, in our DFT code, 5 runs (2 to 7 atoms): 3 to 16 s each on 8 vCPUs (AMD EPYC, AMD EPYC 9755).", "CCSD(T) of a molecule or a capped cluster in a triple-zeta basis, with MP2 in a quadruple-zeta one, in our DFT code, 5 runs (12 atoms): 37 to 45 s each on 16 vCPUs (AMD EPYC, AMD EPYC 9755, Intel Xeon)."]}